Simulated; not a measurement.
{"series": "on Si(100)-(2×1), with one H on each dimer atom: a precursor of Si binds at Si–H and loses NMe₂ as HNMe₂", "what_changes": "the rest of the precursor", "about": "These values are gathered from the members' own records, and the series may have further members that aren't given here. A pair of members is compared in the methods that have both. The methods disagree on it if two put it in opposite orders, each by more than any stated margin, and it's otherwise too close to tell if one is within that margin. Signs are counted likewise. A percentage is null where the mean size is within the margin. Agreement between methods doesn't show that they're right.", "quantities": [{"quantity": "the barrier from the lowest earlier minimum on the surface to the saddle, in eV", "methods_and_checks": [{"for": ["SiH(NMe₂)₃"], "about": "Plane-wave PAW DFT on slabs in the DFT code, with no zero-point terms. A learned potential proposed the structures, r²SCAN+rVV10 converged them, and any other method is a single point on those. This sort of step hasn't been checked against measurements. Where 17 of our saddles' energies from the gas were set against experiments, mostly for small molecules on silicon and metals, r²SCAN+rVV10 was off by 0.38 eV on average (70% of their mean size), and too low in 16. On the same structures the error was 0.30 eV (55%) in rev-vdW-DF2, 0.28 eV (51%) in RPBE. RPBE has no dispersion term, so can put a state that dispersion binds, as it does a large adsorbed molecule, far too high. The methods' agreement is therefore also counted without it."}, {"for": ["SiMe₃(NMe₂)"], "about": "Plane-wave PAW DFT on slabs in the DFT code, with no zero-point terms. A learned potential proposed the structures, r²SCAN+rVV10 converged them, and any other method is a single point on those. This sort of step hasn't been checked against measurements. Where 17 of our saddles' energies from the gas were set against experiments, mostly for small molecules on silicon and metals, r²SCAN+rVV10 was off by 0.38 eV on average (70% of their mean size), and too low in 16. On the same structures the error was 0.30 eV (55%) in rev-vdW-DF2, 0.28 eV (51%) in RPBE. RPBE has no dispersion term, so can put a state that dispersion binds, as it does a large adsorbed molecule, far too high. The methods' agreement is therefore also counted without it. A value “on a cluster” is a hybrid's on the slab, corrected to the named method on a cluster that is cut from it, and so isn't independent of that hybrid's."}], "members": [{"member": "SiH(NMe₂)₃", "r²SCAN+rVV10": 1.12, "HSE06-D3(BJ)": 1.03, "rev-vdW-DF2": 1.08, "RPBE": 1.41, "ωB97M-V": 1.23}, {"member": "SiMe₃(NMe₂)", "r²SCAN+rVV10": 1.21, "CCSD(T) on a cluster": 1.27, "HSE06-D3(BJ)": 1.09, "rev-vdW-DF2": 1.15, "RPBE": 1.53, "ωB97M-V": 1.29}], "agreement": {"margin": 0.03, "all methods but RPBE and CCSD(T) on a cluster": {"on_each_member's_sign": {"agree": 2, "disagree": 0}, "on_each_pair's_order": {"agree": 1, "disagree": 0}}, "all methods": {"on_each_member's_sign": {"agree": 2, "disagree": 0}, "on_each_pair's_order": {"agree": 1, "disagree": 0}}, "HSE06-D3(BJ) against r²SCAN+rVV10": {"on_each_member's_sign": {"agree": 2, "disagree": 0}, "on_each_pair's_order": {"agree": 1, "disagree": 0}, "mean_difference": -0.105, "mean_absolute_difference_as_percent_of_the_mean_size": 9.0, "mean_absolute_difference_in_changes_between_members_as_percent_of_their_mean_size": 33.3}, "rev-vdW-DF2 against r²SCAN+rVV10": {"on_each_member's_sign": {"agree": 2, "disagree": 0}, "on_each_pair's_order": {"agree": 1, "disagree": 0}, "mean_difference": -0.05, "mean_absolute_difference_as_percent_of_the_mean_size": 4.3, "mean_absolute_difference_in_changes_between_members_as_percent_of_their_mean_size": 22.2}, "ωB97M-V against r²SCAN+rVV10": {"on_each_member's_sign": {"agree": 2, "disagree": 0}, "on_each_pair's_order": {"agree": 1, "disagree": 0}, "mean_difference": 0.095, "mean_absolute_difference_as_percent_of_the_mean_size": 8.2, "mean_absolute_difference_in_changes_between_members_as_percent_of_their_mean_size": 33.3}, "RPBE against r²SCAN+rVV10": {"on_each_member's_sign": {"agree": 2, "disagree": 0}, "on_each_pair's_order": {"agree": 1, "disagree": 0}, "mean_difference": 0.305, "mean_absolute_difference_as_percent_of_the_mean_size": 26.2, "mean_absolute_difference_in_changes_between_members_as_percent_of_their_mean_size": 33.3}}}, {"quantity": "the largest rise on the whole way from the reactants to the products, any desorption included, in eV", "methods_and_checks": [{"for": ["SiH(NMe₂)₃"], "about": "Plane-wave PAW DFT on slabs in the DFT code, with no zero-point terms. A learned potential proposed the structures, r²SCAN+rVV10 converged them, and any other method is a single point on those. This sort of step hasn't been checked against measurements. Where 17 of our saddles' energies from the gas were set against experiments, mostly for small molecules on silicon and metals, r²SCAN+rVV10 was off by 0.38 eV on average (70% of their mean size), and too low in 16. On the same structures the error was 0.30 eV (55%) in rev-vdW-DF2, 0.28 eV (51%) in RPBE. RPBE has no dispersion term, so can put a state that dispersion binds, as it does a large adsorbed molecule, far too high. The methods' agreement is therefore also counted without it."}, {"for": ["SiMe₃(NMe₂)"], "about": "Plane-wave PAW DFT on slabs in the DFT code, with no zero-point terms. A learned potential proposed the structures, r²SCAN+rVV10 converged them, and any other method is a single point on those. This sort of step hasn't been checked against measurements. Where 17 of our saddles' energies from the gas were set against experiments, mostly for small molecules on silicon and metals, r²SCAN+rVV10 was off by 0.38 eV on average (70% of their mean size), and too low in 16. On the same structures the error was 0.30 eV (55%) in rev-vdW-DF2, 0.28 eV (51%) in RPBE. RPBE has no dispersion term, so can put a state that dispersion binds, as it does a large adsorbed molecule, far too high. The methods' agreement is therefore also counted without it. A value “on a cluster” is a hybrid's on the slab, corrected to the named method on a cluster that is cut from it, and so isn't independent of that hybrid's."}], "members": [{"member": "SiH(NMe₂)₃", "r²SCAN+rVV10": 1.12, "HSE06-D3(BJ)": 1.03, "rev-vdW-DF2": 1.08, "RPBE": 1.79, "ωB97M-V": 1.23}, {"member": "SiMe₃(NMe₂)", "r²SCAN+rVV10": 1.21, "CCSD(T) on a cluster": 1.27, "HSE06-D3(BJ)": 1.09, "rev-vdW-DF2": 1.15, "RPBE": 1.84, "ωB97M-V": 1.29}], "agreement": {"margin": 0.03, "all methods but RPBE and CCSD(T) on a cluster": {"on_each_member's_sign": {"agree": 2, "disagree": 0}, "on_each_pair's_order": {"agree": 1, "disagree": 0}}, "all methods": {"on_each_member's_sign": {"agree": 2, "disagree": 0}, "on_each_pair's_order": {"agree": 1, "disagree": 0}}, "HSE06-D3(BJ) against r²SCAN+rVV10": {"on_each_member's_sign": {"agree": 2, "disagree": 0}, "on_each_pair's_order": {"agree": 1, "disagree": 0}, "mean_difference": -0.105, "mean_absolute_difference_as_percent_of_the_mean_size": 9.0, "mean_absolute_difference_in_changes_between_members_as_percent_of_their_mean_size": 33.3}, "rev-vdW-DF2 against r²SCAN+rVV10": {"on_each_member's_sign": {"agree": 2, "disagree": 0}, "on_each_pair's_order": {"agree": 1, "disagree": 0}, "mean_difference": -0.05, "mean_absolute_difference_as_percent_of_the_mean_size": 4.3, "mean_absolute_difference_in_changes_between_members_as_percent_of_their_mean_size": 22.2}, "ωB97M-V against r²SCAN+rVV10": {"on_each_member's_sign": {"agree": 2, "disagree": 0}, "on_each_pair's_order": {"agree": 1, "disagree": 0}, "mean_difference": 0.095, "mean_absolute_difference_as_percent_of_the_mean_size": 8.2, "mean_absolute_difference_in_changes_between_members_as_percent_of_their_mean_size": 33.3}, "RPBE against r²SCAN+rVV10": {"on_each_member's_sign": {"agree": 2, "disagree": 0}, "on_each_pair's_order": {"agree": 1, "disagree": 0}, "mean_difference": 0.65, "mean_absolute_difference_as_percent_of_the_mean_size": 55.8, "mean_absolute_difference_in_changes_between_members_as_percent_of_their_mean_size": 44.4}}}, {"quantity": "the saddle's energy from the gas, in eV", "methods_and_checks": [{"for": ["SiH(NMe₂)₃"], "about": "Plane-wave PAW DFT on slabs in the DFT code, with no zero-point terms. A learned potential proposed the structures, r²SCAN+rVV10 converged them, and any other method is a single point on those. This sort of step hasn't been checked against measurements. Where 17 of our saddles' energies from the gas were set against experiments, mostly for small molecules on silicon and metals, r²SCAN+rVV10 was off by 0.38 eV on average (70% of their mean size), and too low in 16. On the same structures the error was 0.30 eV (55%) in rev-vdW-DF2, 0.28 eV (51%) in RPBE. RPBE has no dispersion term, so can put a state that dispersion binds, as it does a large adsorbed molecule, far too high. The methods' agreement is therefore also counted without it."}, {"for": ["SiMe₃(NMe₂)"], "about": "Plane-wave PAW DFT on slabs in the DFT code, with no zero-point terms. A learned potential proposed the structures, r²SCAN+rVV10 converged them, and any other method is a single point on those. This sort of step hasn't been checked against measurements. Where 17 of our saddles' energies from the gas were set against experiments, mostly for small molecules on silicon and metals, r²SCAN+rVV10 was off by 0.38 eV on average (70% of their mean size), and too low in 16. On the same structures the error was 0.30 eV (55%) in rev-vdW-DF2, 0.28 eV (51%) in RPBE. RPBE has no dispersion term, so can put a state that dispersion binds, as it does a large adsorbed molecule, far too high. The methods' agreement is therefore also counted without it. A value “on a cluster” is a hybrid's on the slab, corrected to the named method on a cluster that is cut from it, and so isn't independent of that hybrid's."}], "members": [{"member": "SiH(NMe₂)₃", "r²SCAN+rVV10": 0.59, "HSE06-D3(BJ)": 0.37, "rev-vdW-DF2": 0.55, "RPBE": 1.79, "ωB97M-V": 0.57}, {"member": "SiMe₃(NMe₂)", "r²SCAN+rVV10": 0.77, "CCSD(T) on a cluster": 0.77, "HSE06-D3(BJ)": 0.53, "rev-vdW-DF2": 0.7, "RPBE": 1.84, "ωB97M-V": 0.78}], "agreement": {"margin": 0.03, "all methods but RPBE and CCSD(T) on a cluster": {"on_each_member's_sign": {"agree": 2, "disagree": 0}, "on_each_pair's_order": {"agree": 1, "disagree": 0}}, "all methods": {"on_each_member's_sign": {"agree": 2, "disagree": 0}, "on_each_pair's_order": {"agree": 1, "disagree": 0}}, "HSE06-D3(BJ) against r²SCAN+rVV10": {"on_each_member's_sign": {"agree": 2, "disagree": 0}, "on_each_pair's_order": {"agree": 1, "disagree": 0}, "mean_difference": -0.23, "mean_absolute_difference_as_percent_of_the_mean_size": 33.8, "mean_absolute_difference_in_changes_between_members_as_percent_of_their_mean_size": 11.1}, "rev-vdW-DF2 against r²SCAN+rVV10": {"on_each_member's_sign": {"agree": 2, "disagree": 0}, "on_each_pair's_order": {"agree": 1, "disagree": 0}, "mean_difference": -0.055, "mean_absolute_difference_as_percent_of_the_mean_size": 8.1, "mean_absolute_difference_in_changes_between_members_as_percent_of_their_mean_size": 16.7}, "ωB97M-V against r²SCAN+rVV10": {"on_each_member's_sign": {"agree": 2, "disagree": 0}, "on_each_pair's_order": {"agree": 1, "disagree": 0}, "mean_difference": -0.005, "mean_absolute_difference_as_percent_of_the_mean_size": 2.2, "mean_absolute_difference_in_changes_between_members_as_percent_of_their_mean_size": 16.7}, "RPBE against r²SCAN+rVV10": {"on_each_member's_sign": {"agree": 2, "disagree": 0}, "on_each_pair's_order": {"agree": 1, "disagree": 0}, "mean_difference": 1.14, "mean_absolute_difference_as_percent_of_the_mean_size": 166.9, "mean_absolute_difference_in_changes_between_members_as_percent_of_their_mean_size": 72.2}}}, {"quantity": "the adsorption energy, in eV", "methods_and_checks": [{"for": ["SiH(NMe₂)₃"], "about": "Plane-wave PAW DFT on slabs in the DFT code, with no zero-point terms. A learned potential proposed the structures, r²SCAN+rVV10 converged them, and any other method is a single point on those. This sort of step hasn't been checked against measurements. Where 17 of our saddles' energies from the gas were set against experiments, mostly for small molecules on silicon and metals, r²SCAN+rVV10 was off by 0.38 eV on average (70% of their mean size), and too low in 16. On the same structures the error was 0.30 eV (55%) in rev-vdW-DF2, 0.28 eV (51%) in RPBE. RPBE has no dispersion term, so can put a state that dispersion binds, as it does a large adsorbed molecule, far too high. The methods' agreement is therefore also counted without it."}, {"for": ["SiMe₃(NMe₂)"], "about": "Plane-wave PAW DFT on slabs in the DFT code, with no zero-point terms. A learned potential proposed the structures, r²SCAN+rVV10 converged them, and any other method is a single point on those. This sort of step hasn't been checked against measurements. Where 17 of our saddles' energies from the gas were set against experiments, mostly for small molecules on silicon and metals, r²SCAN+rVV10 was off by 0.38 eV on average (70% of their mean size), and too low in 16. On the same structures the error was 0.30 eV (55%) in rev-vdW-DF2, 0.28 eV (51%) in RPBE. RPBE has no dispersion term, so can put a state that dispersion binds, as it does a large adsorbed molecule, far too high. The methods' agreement is therefore also counted without it. A value “on a cluster” is a hybrid's on the slab, corrected to the named method on a cluster that is cut from it, and so isn't independent of that hybrid's."}], "members": [{"member": "SiH(NMe₂)₃", "r²SCAN+rVV10": -0.53, "HSE06-D3(BJ)": -0.66, "rev-vdW-DF2": -0.53, "RPBE": 0.39, "ωB97M-V": -0.66}, {"member": "SiMe₃(NMe₂)", "r²SCAN+rVV10": -0.43, "CCSD(T) on a cluster": -0.51, "HSE06-D3(BJ)": -0.56, "rev-vdW-DF2": -0.45, "RPBE": 0.32, "ωB97M-V": -0.52}], "agreement": {"margin": 0.03, "all methods but RPBE and CCSD(T) on a cluster": {"on_each_member's_sign": {"agree": 2, "disagree": 0}, "on_each_pair's_order": {"agree": 1, "disagree": 0}}, "all methods": {"on_each_member's_sign": {"agree": 0, "disagree": 2}, "on_each_pair's_order": {"agree": 0, "disagree": 1}}, "HSE06-D3(BJ) against r²SCAN+rVV10": {"on_each_member's_sign": {"agree": 2, "disagree": 0}, "on_each_pair's_order": {"agree": 1, "disagree": 0}, "mean_difference": -0.13, "mean_absolute_difference_as_percent_of_the_mean_size": 27.1, "mean_absolute_difference_in_changes_between_members_as_percent_of_their_mean_size": 0.0}, "rev-vdW-DF2 against r²SCAN+rVV10": {"on_each_member's_sign": {"agree": 2, "disagree": 0}, "on_each_pair's_order": {"agree": 1, "disagree": 0}, "mean_difference": -0.01, "mean_absolute_difference_as_percent_of_the_mean_size": 2.1, "mean_absolute_difference_in_changes_between_members_as_percent_of_their_mean_size": 20.0}, "ωB97M-V against r²SCAN+rVV10": {"on_each_member's_sign": {"agree": 2, "disagree": 0}, "on_each_pair's_order": {"agree": 1, "disagree": 0}, "mean_difference": -0.11, "mean_absolute_difference_as_percent_of_the_mean_size": 22.9, "mean_absolute_difference_in_changes_between_members_as_percent_of_their_mean_size": 40.0}, "RPBE against r²SCAN+rVV10": {"on_each_member's_sign": {"agree": 0, "disagree": 2}, "on_each_pair's_order": {"agree": 0, "disagree": 1}, "mean_difference": 0.835, "mean_absolute_difference_as_percent_of_the_mean_size": 174.0, "mean_absolute_difference_in_changes_between_members_as_percent_of_their_mean_size": 170.0}}}, {"quantity": "the reaction energy, in eV", "methods_and_checks": [{"for": ["SiH(NMe₂)₃"], "about": "Plane-wave PAW DFT on slabs in the DFT code, with no zero-point terms. A learned potential proposed the structures, r²SCAN+rVV10 converged them, and any other method is a single point on those. This sort of step hasn't been checked against measurements. Where 17 of our saddles' energies from the gas were set against experiments, mostly for small molecules on silicon and metals, r²SCAN+rVV10 was off by 0.38 eV on average (70% of their mean size), and too low in 16. On the same structures the error was 0.30 eV (55%) in rev-vdW-DF2, 0.28 eV (51%) in RPBE. RPBE has no dispersion term, so can put a state that dispersion binds, as it does a large adsorbed molecule, far too high. The methods' agreement is therefore also counted without it."}, {"for": ["SiMe₃(NMe₂)"], "about": "Plane-wave PAW DFT on slabs in the DFT code, with no zero-point terms. A learned potential proposed the structures, r²SCAN+rVV10 converged them, and any other method is a single point on those. This sort of step hasn't been checked against measurements. Where 17 of our saddles' energies from the gas were set against experiments, mostly for small molecules on silicon and metals, r²SCAN+rVV10 was off by 0.38 eV on average (70% of their mean size), and too low in 16. On the same structures the error was 0.30 eV (55%) in rev-vdW-DF2, 0.28 eV (51%) in RPBE. RPBE has no dispersion term, so can put a state that dispersion binds, as it does a large adsorbed molecule, far too high. The methods' agreement is therefore also counted without it. A value “on a cluster” is a hybrid's on the slab, corrected to the named method on a cluster that is cut from it, and so isn't independent of that hybrid's."}], "members": [{"member": "SiH(NMe₂)₃", "r²SCAN+rVV10": 0.15, "HSE06-D3(BJ)": -0.12, "rev-vdW-DF2": 0.08, "RPBE": 0.7, "ωB97M-V": 0.09}, {"member": "SiMe₃(NMe₂)", "r²SCAN+rVV10": 0.1, "CCSD(T) on a cluster": 0.06, "HSE06-D3(BJ)": -0.16, "rev-vdW-DF2": 0.04, "RPBE": 0.37, "ωB97M-V": 0.1}], "agreement": {"margin": 0.03, "all methods but RPBE and CCSD(T) on a cluster": {"on_each_member's_sign": {"agree": 0, "disagree": 2}, "on_each_pair's_order": {"agree": 0, "disagree": 0, "too_close_to_tell": 1}}, "all methods": {"on_each_member's_sign": {"agree": 0, "disagree": 2}, "on_each_pair's_order": {"agree": 0, "disagree": 0, "too_close_to_tell": 1}}, "HSE06-D3(BJ) against r²SCAN+rVV10": {"on_each_member's_sign": {"agree": 0, "disagree": 2}, "on_each_pair's_order": {"agree": 1, "disagree": 0}, "mean_difference": -0.265, "mean_absolute_difference_as_percent_of_the_mean_size": 212.0, "mean_absolute_difference_in_changes_between_members_as_percent_of_their_mean_size": 20.0}, "rev-vdW-DF2 against r²SCAN+rVV10": {"on_each_member's_sign": {"agree": 2, "disagree": 0}, "on_each_pair's_order": {"agree": 1, "disagree": 0}, "mean_difference": -0.065, "mean_absolute_difference_as_percent_of_the_mean_size": 52.0, "mean_absolute_difference_in_changes_between_members_as_percent_of_their_mean_size": 20.0}, "ωB97M-V against r²SCAN+rVV10": {"on_each_member's_sign": {"agree": 2, "disagree": 0}, "on_each_pair's_order": {"agree": 0, "disagree": 0, "too_close_to_tell": 1}, "mean_difference": -0.03, "mean_absolute_difference_as_percent_of_the_mean_size": 24.0, "mean_absolute_difference_in_changes_between_members_as_percent_of_their_mean_size": 120.0}, "RPBE against r²SCAN+rVV10": {"on_each_member's_sign": {"agree": 2, "disagree": 0}, "on_each_pair's_order": {"agree": 1, "disagree": 0}, "mean_difference": 0.41, "mean_absolute_difference_as_percent_of_the_mean_size": 328.0, "mean_absolute_difference_in_changes_between_members_as_percent_of_their_mean_size": 560.0}}}]}